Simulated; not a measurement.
{"material": "amorphous Nb₀.₈Hf₀.₂O₂.₄ on InAs", "family": "amorphous insulators on silicon, germanium and other cubic channels", "design": {"channel": "InAs", "host": "Nb", "guest": "Hf", "share": 0.2, "nitrogen": 0}, "what": "one cell of amorphous Nb₀.₈Hf₀.₂O₂.₄", "formula": "Hf6Nb24O72", "method": "Quenched from the melt with the learned potential PET-MAD, which also gave the vibrations, and relaxed with its cell in r²SCAN (our DFT code). The gap with vibrations is from one snapshot, so its difference from the gap at rest is noisy. A gap is at Γ. It passes over one filled level for every 20 anions, and up to as many empty ones that are spread over fewer than ten atoms. Our DFT code is version 0.2.0, and VASP is version 6.6.1, in our patched build r10. PET-MAD gives forces in two ways, as the gradient of its energy and by a quicker direct prediction, which needn't agree with it. This cell was quenched with the gradient, and the glasses in the method's own check against measurements with the direct forces. The optical permittivity is from r²SCAN in VASP.", "check_against_measurements": {"summary": "This method failed its check, against internal photoemission from one group on 12 channels and photoemission from seven groups on silicon. Between channels, a change in the insulator's conduction edge over the channel's valence edge was 0.68 eV off (root mean square), where 0.5 was allowed and predicting no change gives 0.70. A change of insulator was 0.69 eV off for electrons, against 0.64, and 0.87 for holes, against 0.92. Without silica, both were about twice as far off as predicting no change. Against internal photoemission, the conduction edges of insulators other than silica lay 0.5 eV too low on silicon, on average, and 0.5 eV too high on germanium. Barriers for holes were 0.7 eV too high on average, and Al₂O₃'s and HfO₂'s on silicon 0.9 to 2.3 eV too high. Nine of the alloy channels weren't compared, SiGe among them. The channel's gap, which the barrier for electrons subtracts, is unchecked, as are the density, the permittivity and the bonds.", "properties": {}}, "caveats": ["By our own rule, a cell is partly crystallised if its cations' strongest Bragg peak is over half a perfect crystal's. Glassy ones have 0.15 to 0.4 of it, and some lie between.", "The hybrid's gaps of these glasses can miss those of real films by about 2 eV either way. Silica's is 9.9 eV against a measured 8.9 (Afanas'ev and Stesmans, 2000)."], "quench_ps": 13.8, "partly_crystallised": false, "density_g_cm3": 4.767, "optical_permittivity_zz": 4.197, "gap_ev": {"r2scan": 3.362, "hse06": 4.369, "dielectric_dependent_pbe0": 5.029, "dielectric_dependent_pbe0_with_vibrations": 4.766}, "cations": {"Hf": {"anions_around": 5.833, "median_bond_angstrom": 2.091}, "Nb": {"anions_around": 5.292, "median_bond_angstrom": 1.917}}, "largest_force_left_ev_angstrom": 0.054, "structure_from_learned_potential": {"lattice_angstrom": [[11.603, 0.0, 0.0], [0.0, 11.603, 0.0], [0.0, 0.0, 11.603]], "sites_fractional": [["Hf", 0.5478, 0.6849, 0.0926], ["O", 0.5231, 0.7089, 0.5122], ["Nb", 0.5103, 0.3603, 0.1168], ["O", 0.6528, 0.6533, 0.9612], ["Nb", 0.3087, 0.9027, 0.1247], ["O", 0.5555, 0.5093, 0.1251], ["O", 0.7212, 0.0555, 0.1006], ["Nb", 0.8181, 0.5108, 0.5906], ["O", 0.67, 0.9593, 0.3209], ["O", 0.8098, 0.1768, 0.5622], ["O", 0.3652, 0.3795, 0.0482], ["Nb", 0.8474, 0.9479, 0.8178], ["O", 0.3329, 0.2135, 0.8778], ["O", 0.2831, 0.6897, 0.4912], ["O", 0.4625, 0.0888, 0.6286], ["Nb", 0.779, 0.2392, 0.712], ["Nb", 0.0038, 0.8371, 0.0279], ["Nb", 0.9155, 0.8114, 0.5306], ["Hf", 0.8012, 0.2103, 0.1562], ["Hf", 0.382, 0.7452, 0.63], ["O", 0.2595, 0.7569, 0.0986], ["O", 0.4295, 0.3149, 0.259], ["O", 0.4425, 0.5886, 0.693], ["O", 0.6164, 0.6686, 0.2772], ["O", 0.0702, 0.2606, 0.7058], ["O", 0.2803, 0.9043, 0.2872], ["O", 0.1031, 0.3498, 0.9222], ["O", 0.9307, 0.9661, 0.9583], ["O", 0.2803, 0.0611, 0.0668], ["Hf", 0.1239, 0.354, 0.5579], ["O", 0.8994, 0.328, 0.2419], ["O", 0.7096, 0.5394, 0.4701], ["Nb", 0.7473, 0.0758, 0.451], ["Nb", 0.0162, 0.0914, 0.3995], ["O", 0.4731, 0.8541, 0.126], ["O", 0.0659, 0.0898, 0.2474], ["O", 0.8204, 0.7871, 0.4019], ["Nb", 0.2703, 0.703, 0.9263], ["Nb", 0.1091, 0.1242, 0.0922], ["O", 0.8428, 0.1233, 0.3217], ["Nb", 0.5557, 0.5946, 0.4163], ["O", 0.1523, 0.0145, 0.4573], ["O", 0.3875, 0.1115, 0.4038], ["Nb", 0.8923, 0.4488, 0.1374], ["O", 0.0692, 0.8116, 0.497], ["O", 0.6857, 0.8077, 0.1261], ["O", 0.9067, 0.9856, 0.476], ["O", 0.1778, 0.263, 0.1176], ["O", 0.7279, 0.3766, 0.6501], ["Nb", 0.0219, 0.2378, 0.8512], ["O", 0.6754, 0.9816, 0.5742], ["O", 0.9222, 0.7757, 0.1514], ["O", 0.279, 0.7319, 0.7677], ["O", 0.8991, 0.6577, 0.5722], ["O", 0.4921, 0.0659, 0.1939], ["Nb", 0.2003, 0.4242, 0.0533], ["O", 0.9601, 0.178, 0.0496], ["O", 0.6301, 0.2574, 0.1967], ["O", 0.6909, 0.9503, 0.8223], ["Nb", 0.2878, 0.0449, 0.877], ["Nb", 0.2158, 0.8327, 0.4225], ["O", 0.8872, 0.0994, 0.7751], ["O", 0.0494, 0.466, 0.1109], ["O", 0.4694, 0.0507, 0.8519], ["O", 0.8287, 0.5651, 0.2293], ["O", 0.1654, 0.7087, 0.3156], ["O", 0.5575, 0.2794, 0.974], ["O", 0.3033, 0.8925, 0.9342], ["Nb", 0.6211, 0.9579, 0.1726], ["O", 0.4131, 0.589, 0.3274], ["Nb", 0.4879, 0.2193, 0.8456], ["Hf", 0.3012, 0.0797, 0.555], ["O", 0.1747, 0.4636, 0.4257], ["Nb", 0.794, 0.6353, 0.891], ["O", 0.4227, 0.6754, 0.9756], ["Nb", 0.2496, 0.5729, 0.338], ["O", 0.2438, 0.5068, 0.1917], ["O", 0.2516, 0.2388, 0.5551], ["O", 0.1247, 0.1062, 0.9109], ["Nb", 0.4955, 0.1772, 0.3117], ["O", 0.0372, 0.2321, 0.4566], ["O", 0.6216, 0.1738, 0.4189], ["Nb", 0.5687, 0.9925, 0.6997], ["O", 0.8708, 0.3084, 0.828], ["O", 0.79, 0.3509, 0.0566], ["O", 0.951, 0.4296, 0.5706], ["O", 0.8906, 0.871, 0.6813], ["O", 0.7817, 0.5744, 0.7418], ["O", 0.867, 0.778, 0.8939], ["O", 0.4979, 0.8542, 0.7017], ["Hf", 0.787, 0.7256, 0.2495], ["O", 0.4769, 0.3386, 0.734], ["O", 0.2464, 0.4493, 0.6469], ["Nb", 0.4043, 0.4481, 0.6388], ["O", 0.2541, 0.0307, 0.7251], ["O", 0.1002, 0.7471, 0.9403], ["O", 0.2267, 0.5464, 0.9453], ["O", 0.6427, 0.1692, 0.7615], ["O", 0.4795, 0.458, 0.4958], ["O", 0.8797, 0.5481, 0.9834], ["O", 0.3232, 0.892, 0.5362], ["O", 0.1118, 0.9338, 0.097]]}, "structure_after_r2scan": {"lattice_angstrom": [[11.423, 0.029, -0.085], [0.029, 11.771, 0.192], [-0.085, 0.192, 11.539]], "sites_fractional": [["Hf", 0.5502, 0.6857, 0.0985], ["O", 0.5269, 0.7108, 0.5108], ["Nb", 0.5192, 0.3612, 0.113], ["O", 0.6546, 0.6616, 0.9659], ["Nb", 0.3077, 0.898, 0.1251], ["O", 0.5611, 0.5083, 0.1271], ["O", 0.725, 0.0547, 0.1041], ["Nb", 0.8187, 0.5154, 0.5973], ["O", 0.6647, 0.9649, 0.3275], ["O", 0.8086, 0.1778, 0.5593], ["O", 0.3698, 0.3815, 0.041], ["Nb", 0.8494, 0.9515, 0.821], ["O", 0.3326, 0.2105, 0.876], ["O", 0.2858, 0.6882, 0.4914], ["O", 0.4595, 0.0809, 0.6222], ["Nb", 0.7767, 0.2393, 0.7072], ["Nb", 0.0063, 0.8364, 0.032], ["Nb", 0.9134, 0.8163, 0.5362], ["Hf", 0.8057, 0.21, 0.1511], ["Hf", 0.3872, 0.744, 0.63], ["O", 0.2589, 0.7543, 0.1031], ["O", 0.4299, 0.3124, 0.2506], ["O", 0.4408, 0.5836, 0.6941], ["O", 0.6229, 0.6637, 0.2765], ["O", 0.0629, 0.2623, 0.7021], ["O", 0.2813, 0.9002, 0.2885], ["O", 0.108, 0.3504, 0.9171], ["O", 0.9291, 0.9668, 0.9658], ["O", 0.2811, 0.0584, 0.0644], ["Hf", 0.1231, 0.3519, 0.5534], ["O", 0.9073, 0.3187, 0.2408], ["O", 0.7099, 0.5442, 0.4735], ["Nb", 0.7413, 0.0765, 0.4522], ["Nb", 0.011, 0.0948, 0.3961], ["O", 0.4756, 0.8533, 0.1283], ["O", 0.0581, 0.0901, 0.2423], ["O", 0.8235, 0.7894, 0.4014], ["Nb", 0.2689, 0.7048, 0.9261], ["Nb", 0.1136, 0.1231, 0.0897], ["O", 0.8369, 0.1247, 0.3208], ["Nb", 0.5533, 0.5972, 0.4165], ["O", 0.1476, 0.014, 0.4539], ["O", 0.3777, 0.111, 0.3946], ["Nb", 0.8946, 0.4472, 0.144], ["O", 0.0691, 0.81, 0.5037], ["O", 0.6913, 0.8095, 0.1347], ["O", 0.9041, 0.9869, 0.476], ["O", 0.1828, 0.2582, 0.1154], ["O", 0.7262, 0.3775, 0.6464], ["Nb", 0.0198, 0.2408, 0.8514], ["O", 0.6784, 0.9803, 0.5797], ["O", 0.9311, 0.7688, 0.1567], ["O", 0.2821, 0.7339, 0.7669], ["O", 0.8902, 0.666, 0.5853], ["O", 0.4909, 0.0645, 0.1867], ["Nb", 0.2039, 0.4223, 0.0474], ["O", 0.9604, 0.1823, 0.0391], ["O", 0.6316, 0.252, 0.1957], ["O", 0.6909, 0.9519, 0.829], ["Nb", 0.2874, 0.044, 0.8741], ["Nb", 0.2149, 0.8271, 0.4235], ["O", 0.8861, 0.1019, 0.7764], ["O", 0.0522, 0.4568, 0.1099], ["O", 0.4681, 0.0498, 0.8492], ["O", 0.8409, 0.5587, 0.2433], ["O", 0.1586, 0.7076, 0.3163], ["O", 0.561, 0.2789, 0.9706], ["O", 0.3015, 0.8919, 0.9356], ["Nb", 0.6233, 0.9571, 0.1752], ["O", 0.4128, 0.6063, 0.3155], ["Nb", 0.4893, 0.2184, 0.8439], ["Hf", 0.2954, 0.078, 0.5492], ["O", 0.1817, 0.4638, 0.4226], ["Nb", 0.7954, 0.6399, 0.894], ["O", 0.4214, 0.676, 0.9812], ["Nb", 0.2495, 0.5746, 0.3288], ["O", 0.2456, 0.5049, 0.1873], ["O", 0.2518, 0.2369, 0.5552], ["O", 0.1237, 0.1073, 0.9085], ["Nb", 0.4914, 0.1723, 0.3041], ["O", 0.0359, 0.2326, 0.4518], ["O", 0.6126, 0.1733, 0.4214], ["Nb", 0.5676, 0.9899, 0.7022], ["O", 0.865, 0.3068, 0.8277], ["O", 0.7847, 0.3582, 0.0615], ["O", 0.9535, 0.4384, 0.5701], ["O", 0.894, 0.8772, 0.6858], ["O", 0.7813, 0.5654, 0.7527], ["O", 0.8692, 0.7814, 0.8965], ["O", 0.5028, 0.85, 0.705], ["Hf", 0.7958, 0.7182, 0.2546], ["O", 0.4764, 0.3359, 0.7289], ["O", 0.2404, 0.4455, 0.6497], ["Nb", 0.3993, 0.4489, 0.637], ["O", 0.2484, 0.0304, 0.7227], ["O", 0.1006, 0.7527, 0.9389], ["O", 0.222, 0.5502, 0.9433], ["O", 0.6394, 0.1668, 0.7563], ["O", 0.4688, 0.4665, 0.4899], ["O", 0.8801, 0.5558, 0.9944], ["O", 0.3219, 0.889, 0.5371], ["O", 0.1147, 0.9326, 0.1008]]}, "run_times": ["r²SCAN and HSE06 on the channel's crystal in our DFT code (8 atoms): 52 s on 16 vCPUs (AMD EPYC).", "melt and quench of the insulator on the channel with PET-MAD, 10 runs (253 atoms): 1,070 to 1,550 s each on 16 vCPUs (AMD EPYC).", "r²SCAN relaxation of the stack in our DFT code, 10 runs (253 atoms): 475 to 1,030 s each on 16 vCPUs (AMD EPYC, Intel Xeon).", "melt, quench and vibrations of the glass with PET-MAD, on its energy's gradient, 6 runs (102 atoms): 3,603 to 4,443 s each on 4 vCPUs (AMD EPYC).", "r²SCAN relaxation of the glass in our DFT code, 6 runs (102 atoms): 138 to 469 s each on 16 vCPUs (AMD EPYC, Intel Xeon).", "levels of the glass in our DFT code, once with HSE06 and twice with dielectric-dependent PBE0, 6 runs (102 atoms): 282 to 791 s each on 16 vCPUs (AMD EPYC, Intel Xeon)."]}